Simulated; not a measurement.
{"formula": "K3Nb3Si2O13", "space_group": "P-62c", "property": "phonon spectrum", "method": {"name": "harmonic phonons by finite displacements in r²SCAN", "program": "Our DFT code for the forces and phonopy 4.13 for the interpolation, with our own scripts for the force constants and sums", "known_error": "In our tests of r²SCAN, 11 of 136 crystals with a measured structure had an imaginary mode, and in 7 crystals whose lowest mode was at 20i to 73i cm⁻¹, VASP's lay within 9 cm⁻¹ of it."}, "notes": ["The force constants are from frozen waves at 4 distinct wavevectors, on a superlattice that is at least 15 Å across.", "The LO–TO splitting is from Born charges and ε∞ found by perturbation theory in our DFT code with r²SCAN.", "The optical frequencies at Γ are without the shift of the longitudinal modes.", "The zone's boundary is listed only where a wave doubles the cell.", "The dispersion's lines are in the reciprocal axes of the conventional cell, and run from Γ up to the wave that doubles the primitive cell. A point with * is interpolated, which is least sure for the lowest branches, and can make a real mode imaginary. At ζ = 0 the longitudinal modes have their shift for that direction. Only the lowest and the highest modes are listed, and … stands for the rest.", "A negative frequency is an imaginary one.", "The remaining notes are on the crystal's structure and ground state.", "A real form can lie above another if it is made at high pressure or temperature. DFT can also misrank two forms, as r²SCAN puts rutile above anatase, and hcp Co above bcc.", "The gap in r²SCAN is typically 20 to 30% too narrow, by our tests."], "caution": "Some of these results are doubtful; see the notes after them.", "values": {"has_imaginary_modes": true, "most_imaginary_frequency_cm-1": -207, "most_imaginary_at": "Γ", "highest_frequency_cm-1": 1152, "optical_frequencies_at_gamma_cm-1": [-207, -165, -165, 58, 58, 84, 95, 95, 96, 96, 108, 108, 108, 110, 112, 118, 118, 121, 121, 121, 125, 126, 126, 131, 131, 136, 136, 137, 138, 144, 148, 148, 166, 175, 178, 178, 180, 192, 192, 194, 195, 195, 207, 219, 222, 222, 227, 227, 237, 249, 249, 263, 268, 268, 273, 278, 278, 294, 294, 298, 298, 303, 309, 309, 310, 313, 313, 342, 342, 361, 361, 373, 373, 374, 396, 396, 400, 405, 406, 418, 418, 418, 427, 429, 429, 432, 432, 440, 486, 500, 503, 503, 517, 517, 523, 523, 524, 524, 529, 557, 560, 560, 692, 698, 718, 718, 799, 799, 799, 927, 938, 938, 945, 945, 981, 1002, 1021, 1031, 1031, 1051, 1051, 1125, 1131], "highest_longitudinal_frequency_at_gamma_cm-1": 1152, "frequencies_at_zone_boundary_cm-1": {"M": [-195, -172, -168, 57, 63, 71, 71, 82, 91, 92, 96, 97, 102, 106, 107, 108, 110, 114, 117, 118, 118, 123, 123, 126, 126, 128, 130, 134, 134, 135, 138, 142, 145, 154, 157, 158, 165, 165, 180, 183, 189, 189, 189, 193, 196, 211, 227, 229, 234, 238, 240, 244, 244, 251, 254, 263, 266, 270, 273, 283, 286, 294, 300, 304, 306, 308, 308, 309, 310, 334, 339, 340, 362, 365, 377, 389, 393, 396, 402, 402, 408, 411, 422, 426, 426, 429, 434, 438, 444, 452, 464, 481, 490, 492, 499, 500, 516, 517, 526, 531, 536, 540, 545, 555, 568, 694, 697, 730, 778, 797, 803, 817, 930, 933, 937, 943, 1002, 1006, 1006, 1019, 1021, 1031, 1047, 1100, 1127, 1129], "A": [67, 67, 67, 67, 90, 90, 92, 92, 92, 92, 100, 100, 110, 110, 110, 110, 119, 119, 126, 126, 126, 126, 135, 135, 138, 138, 140, 140, 140, 140, 152, 152, 152, 152, 155, 155, 192, 192, 194, 194, 194, 194, 209, 209, 224, 224, 224, 224, 241, 241, 241, 241, 246, 246, 272, 272, 272, 272, 292, 292, 292, 292, 300, 300, 305, 305, 305, 305, 327, 327, 352, 352, 352, 352, 380, 380, 384, 384, 384, 384, 393, 393, 406, 406, 406, 406, 412, 412, 498, 498, 498, 498, 513, 513, 513, 513, 528, 528, 544, 544, 544, 544, 544, 544, 670, 670, 762, 762, 762, 762, 792, 792, 941, 941, 941, 941, 963, 963, 1013, 1013, 1041, 1041, 1041, 1041, 1144, 1144], "L": [83, 83, 84, 84, 94, 94, 98, 98, 100, 100, 105, 105, 110, 110, 114, 114, 118, 118, 120, 120, 127, 127, 128, 128, 130, 130, 141, 141, 149, 149, 156, 156, 164, 164, 165, 165, 177, 177, 190, 190, 206, 206, 216, 216, 232, 232, 235, 235, 239, 239, 239, 239, 245, 245, 262, 262, 268, 268, 270, 270, 280, 280, 300, 300, 303, 303, 308, 308, 331, 331, 354, 354, 360, 360, 366, 366, 384, 384, 388, 388, 403, 403, 409, 409, 415, 415, 428, 428, 484, 484, 494, 494, 506, 506, 524, 524, 528, 528, 534, 534, 543, 543, 555, 555, 673, 673, 710, 710, 770, 770, 810, 810, 934, 934, 940, 940, 991, 991, 1015, 1015, 1034, 1034, 1053, 1053, 1139, 1139]}, "dispersion_cm-1": {"(ζ, 0, 0)": {"ζ = 0": [-207, -165, -165, 0, 0, 0, 58, 60, 84, 95, 95, 96, 102, 108, 108, 109, 110, 112, 118, "…", 1031, 1031, 1051, 1099, 1125, 1131], "ζ = 1/4*": [-202, -168, -167, 44, 45, 56, 74, 75, 78, 96, 97, 99, 100, 103, 107, "…", 1031, 1049, 1100, 1126, 1131], "ζ = 1/2": [-195, -172, -168, 57, 63, 71, 71, 82, 91, 92, 96, 97, 102, 106, 107, "…", 1031, 1047, 1100, 1127, 1129]}, "(ζ, ζ, 0)": {"ζ = 0": [-207, -165, -165, 0, 0, 0, 58, 60, 84, 95, 95, 96, 102, 108, 108, 109, 110, 112, 118, "…", 1031, 1031, 1051, 1099, 1125, 1131], "ζ = 1/3*": [-194, -171, -171, 57, 69, 69, 83, 86, 86, 95, 95, 97, 99, 103, 103, 105, 109, 109, 116, 116, 119, 122, "…", 1012, 1012, 1030, 1040, 1040, 1093, 1128, 1128], "ζ = 1/2": [-195, -172, -168, 57, 63, 71, 71, 82, 91, 92, 96, 97, 102, 106, 107, "…", 1031, 1047, 1100, 1127, 1129]}, "(0, 0, ζ)": {"ζ = 0": [-165, -165, 0, 0, 0, 58, 58, 84, 95, 95, 96, 96, 108, 108, 108, 110, 111, 118, 118, 121, 121, 121, 125, 126, 126, "…", 1021, 1031, 1031, 1051, 1051, 1131, 1152], "ζ = 1/4*": [-28, -28, 39, 39, 80, 84, 84, 85, 90, 90, 102, 103, 105, 105, 108, 108, 117, 117, 117, 120, 122, 122, 124, "…", 1019, 1035, 1035, 1047, 1047, 1136, 1150], "ζ = 1/2": [67, 67, 67, 67, 90, 90, 92, 92, 92, 92, 100, 100, 109, 109, 109, 109, 119, 119, 126, 126, 126, 126, 135, 135, 137, 137, 140, 140, 140, 140, 152, 152, 152, 152, 155, 155, 192, 192, 194, 194, 194, 194, 209, 209, "…", 941, 941, 941, 941, 963, 963, 1013, 1013, 1041, 1041, 1041, 1041, 1144, 1144]}}, "density_of_states": {"bin_width_cm-1": 100, "percent_of_modes": [7, 26, 17, 12, 10, 9, 2, 3, 2, 4, 5, 2], "percent_imaginary": 1.0}, "mean_frequency_cm-1": null, "zero_point_energy_meV_per_atom": null, "vibrational_entropy_J_per_K_mol_atoms": null, "isochoric_heat_capacity_J_per_K_mol_atoms": null}, "structure": {"cell": {"a": 9.117, "c": 7.828}, "sites": [["K", "6h", 0.4143, 0.0284, 0.25], ["Nb", "6g", 0.7622, 0, 0], ["Si", "4f", "1/3", "2/3", 0.0427], ["O", "2c", "1/3", "2/3", 0.25], ["O", "6g", 0.1758, 0, 0], ["O", "6h", 0.0148, 0.7544, 0.25], ["O", "12i", 0.1809, 0.6937, 0.5221]], "relaxed_in": "r²SCAN", "starting_structure": "a measured one from the Crystallography Open Database"}, "ground_state": {"method": "r²SCAN", "program": "our DFT code", "energy_above_hull_meV_per_atom": 7, "magnetic_order": "none"}, "notes_on_the_results": {"notes": ["There are imaginary modes at 2 of the 4 wavevectors that were calculated. The lowest calculated mode is 207i cm⁻¹ at Γ. It has 48% of its kinetic energy on Nb and 47% on O, and moves the atoms mostly along c. O moves furthest. So the crystal would distort at 0 K, unless zero-point motion prevents it. Heat can make such a structure stable, which harmonic phonons can't show.", "The sums over the modes don't count as values, since they need every mode to be real. With every imaginary mode, which is 1.0% of all, taken as a real one of the same size, the sums over the zone give a mean frequency of 382 cm⁻¹, a zero-point energy of 71.1 meV per atom, and at 298 K an entropy of 20.6 and a heat capacity of 18.6 J/(K·mol of atoms). The lowest gap in the spectrum runs from 817 to 927 cm⁻¹.", "The remaining notes are on the crystal's structure and ground state.", "The crystal lies 7 meV per atom above another structure of this formula, one built by analogy with a form of K₃U₃Si₂O₁₃, in space group P31c."]}, "run_times": {"this_property": ["Our DFT code, r²SCAN single point (42 atoms, 48 k-points): 30 s on 4 vCPUs (AMD EPYC).", "Our DFT code, r²SCAN single point, 103 runs: from 16 s (42 atoms, 48 k-points) to 2.2 min (84 atoms, 24 k-points) on 16 vCPUs, summing to 97 min.", "Our DFT code, r²SCAN DFPT permittivity and Born charges with their ground state (42 atoms, 36 k-points, further k-points of its own for the field's response): 24 s on 16 vCPUs (AMD EPYC).", "phonopy, phonon spectrum and thermal properties from given force constants (42 atoms): 8 s on 4 vCPUs (AMD EPYC).", "phonopy, phonon density of states from given force constants (42 atoms): 3 s on 4 vCPUs (AMD EPYC).", "phonopy, phonon dispersion from given force constants (42 atoms): 2 s on 4 vCPUs (AMD EPYC).", "Together these used 26 vCPU-hours."]}}